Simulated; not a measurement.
{"formula": "ThPu2C2", "space_group": "R-3m", "property": "magnetic ground state among collinear orders", "method": {"name": "r²SCAN", "program": "dft", "known_error": "On compounds of Ce, Yb and the actinides in our tests, it told rightly whether a magnet has a net moment or is an antiferromagnet in 29 of 41, and gave moments to 30 of 43 that have no magnetic order."}, "notes": ["The moments are spins alone, and a site's is that within a sphere whose radius is about 0.4 of its atom's shortest bond.", "The values with spin–orbit coupling rest on a further run, with no atom moved and the spins started along c. All the others leave it out. A small change in an actinide's spin doesn't show that the coupling matters little.", "A partly filled 5f shell has several states in r²SCAN, and a calculation can end in one that is up to 0.1 eV per atom above the lowest, with another gap and another ranking of the magnetic orders. In our tests, r²SCAN's volumes for metals with moments on plutonium ran from 6% too small to 10% too large.", "The moments on plutonium are the spins alone, without the orbital moment, which opposes the spin and is usually as large or larger. The real moments on plutonium, and their order, may be quite different, and in many such metals they vanish. With five 5f electrons plutonium's real moment is about 1 μB at most, and with six it is zero, so a larger spin here doesn't mean a larger real moment.", "DFT can miss strong correlation in the 5f bands of plutonium, so the real states at the Fermi level may be quite different."], "caution": "Some of these results are doubtful; see the notes after them.", "structure": {"cell": {"a": 3.608, "c": 28.944}, "sites": [["Th", "3a", 0, 0, 0], ["Pu", "6c", 0, 0, 0.2318], ["C", "6c", 0, 0, 0.3921]], "relaxed_in": "r²SCAN", "starting_structure": "a calculated one from the Open Quantum Materials Database"}, "values": {"magnetic_order": "antiferromagnetic", "kind_of_order_is_decided_in_this_method": true, "net_moment_μB_per_formula_unit": 0.0, "site_moments_μB": {"Pu": [4.37, -4.37], "C": [0.18, -0.18]}, "with_spin_orbit": {"sizes_of_spin_moments_μB": {"Pu": 4.13, "C": 0.17}}, "without_it_on_the_same_k_points": {"sizes_of_spin_moments_μB": {"Pu": 4.37, "C": 0.18}}, "list_of_orders": [{"order": "spins opposed in none of the Pu–Pu pairs at 3.60 Å, all at 4.34 Å, none at 6.23 Å and all at 6.26 Å", "energy_meV_per_magnetic_atom": -6.6}, {"order": "the ground state's order (spins opposed in none of the Pu–Pu pairs at 3.60 Å, none at 4.34 Å, none at 6.23 Å and all at 6.26 Å)", "energy_meV_per_magnetic_atom": -5.4}, {"order": "spins opposed in none of the Pu–Pu pairs at 3.60 Å, all at 4.34 Å, none at 6.23 Å and none at 6.26 Å", "energy_meV_per_magnetic_atom": -1.3}, {"order": "parallel spins", "energy_meV_per_magnetic_atom": 0}]}, "ground_state": {"method": "r²SCAN", "program": "dft", "energy_above_hull_meV_per_atom": 10}, "notes_on_the_results": {"notes": ["By their coarse meshes of k-points, the list's energies can be several meV off.", "The crystal's relaxation moved far from the starting structure.", "Spins are parallel out to 5.62 Å, and opposed in 1/3 of the Pu–Pu pairs at 6.24 Å and in none at 6.68 Å. The spins form (001) layers 3.8 to 5.9 Å apart, two up and two down. Only some starts reach its moments, and DFT often gives such a metal moments that the real one lacks, so this one's may not be real.", "This is the lowest state found from 17 collinear starts. The list's distances and energies, per Pu, are from rougher runs with fewer k-points, on one structure close to the final one. With the two compared states relaxed and with the full k-points, this state lies 7.4 meV per Pu below parallel spins. The order that is lowest in the list ends 2.2 meV per Pu above this one. The list leaves out further states, from +76 up.", "Spin–orbit coupling takes the ground state's density of states at the Fermi level from 1.34 to 1.67 per eV per atom. So large a change may come from a sharp peak, and is then unreliable."]}}